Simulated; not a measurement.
{"formula": "ZrRu3C", "space_group": "Pm-3m", "property": "surface energy and work function", "of": {"face": "(1 1 0)", "terminations": ["ZrRuC, with 2 Ru at 1.44 Å beneath it as cut", "2 Ru, with ZrRuC at 1.44 Å beneath it as cut"]}, "method": {"name": "r²SCAN on a slab", "program": "dft", "known_error": "In our r²SCAN tests, work functions were 0.2 eV too low on average and up to 0.7 (37 faces of 16 crystals), and five elements' mean surface energies within 21% of measurement; compounds' are untested."}, "notes": ["The surface stress is rough: in our test on one face of a metal, it went from 0.8 to 1.9 N/m with the mesh and the thickness.", "The cut breaks 25.6 Ru–Ru (2.88 Å), 25.6 Zr–Ru (2.88 Å) and 8.5 Ru–C (2.04 Å) bonds per nm², for the two new faces together.", "The slab's two sides differ, so its energy and stress are their means, and any pair of numbers is in the order of the terminations.", "The slab is bare and stoichiometric. A learned potential (PET-OMat) chose its cut and starting positions, from which r²SCAN relaxed it, with its middle held. A reconstruction may have been missed, and no other thickness was tried."], "values": {"mean_surface_energy_J_per_m2": 2.91, "work_function_eV": [3.7, 4.2], "mean_tensile_surface_stress_averaged_over_directions_N_per_m": 2.2, "outer_atoms_move_out_from_slab_middle_A": [{"Zr": -0.19, "Ru": -0.17, "C": 0.04}, {"Ru": -0.17}]}, "structure": {"cell": {"a": 4.072}, "sites": [["Zr", "1a", 0, 0, 0], ["Ru", "3c", 0, 0.5, 0.5], ["C", "1b", 0.5, 0.5, 0.5]], "relaxed_in": "r²SCAN", "starting_structure": "a calculated one from the Materials Project", "slab": {"atoms": 25, "thickness_A": 14.4, "surface_cell": {"a": 4.07, "b": 5.76, "gamma": 90.0}}}, "ground_state": {"method": "r²SCAN", "program": "dft", "energy_above_hull_meV_per_atom": 30, "magnetic_order": "none"}, "notes_on_the_results": {"notes": ["Another cut of this face gives 2.86 J/m²."]}, "run_times": {"this_property": ["The learned potential PET-OMat, first guess at the structure, which DFT may not use (5 atoms): 6 s on 4 vCPUs (Intel Xeon).", "The learned potential PET-OMat, screening and relaxations of candidate slabs, 3 runs (at most 112 atoms): from 22 s (1 face) to 91 s (7 faces) on 16 vCPUs (Intel Xeon), summing to 2.4 min.", "r²SCAN relaxation in a fixed cell, 5 runs (cell with vacuum): from 18 s (20 atoms, 81 k-points, 5 steps) to 1.8 min (60 atoms, 28 k-points, 7 steps) on 16 vCPUs (AMD EPYC), summing to 4.2 min.", "r²SCAN single point, 7 runs: from 18 s (20 atoms, 196 k-points, cell with vacuum) to 98 s (60 atoms, 60 k-points, cell with vacuum) on 16 vCPUs (AMD EPYC), summing to 5.2 min.", "r²SCAN single point, 3 runs (5 atoms): from 19 s (3,136 k-points) to 34 s (2,800 k-points) on 4 vCPUs (AMD EPYC), summing to 87 s.", "Together these used 3.3 vCPU-hours.", "These runs were for 5 cuts of its faces together."]}}